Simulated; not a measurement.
{"formula": "Pd2Au3Zn4", "space_group": "C2/m", "property": "orbital make-up of the electronic states", "method": {"name": "r²SCAN, with Löwdin's projections of the states", "program": "our DFT code", "known_error": "In our tests on 61 crystals, our DFT code and VASP agreed within 0.05 eV on a centre and 1 point on a share nine times in ten, but another choice of orbitals often changes a share by 10 to 60% of itself, and typically moves a centre by 0.1 eV, or by 0.3 for an early metal's d and 0.7 for a metal's p."}, "notes": ["Our DFT code projects the states on free atoms' orbitals, made orthogonal by Löwdin's method, and our own script averages over energy, so counts and shares are approximate.", "A shell's centre is the mean energy of the middle 80% of its filled states, over all its element's atoms, and its marks are the means around their 10% and 90% points. Its count includes its share of the bonds, so a formally empty shell has one too.", "In our tests against measurement (in arXiv:1505.05245 and arXiv:2007.11150), r²SCAN put the d states of Zn and Cd 1.6 to 3.2 eV too high.", "Energies are from the Fermi level, and states are counted down to −12 eV, or −17 for Zn 3d. A shell may have gaps between its marks, so its centre is a mean and needn't be a level. Weight in a distant band can pull a mark far out, and the centre too.", "Densities of states are of both spins, and are converged to about 5%, except beside narrow peaks and in dips. Those at the Fermi level are averaged over about 0.1 eV, so beside a steep edge they take in its tail.", "These states are calculated without spin–orbit coupling, which would split Au 5d."], "caution": "Some of these results are doubtful; see the notes after them.", "structure": {"cell": {"a": 8.265, "b": 4.02, "c": 8.337, "beta": 100.81}, "sites": [["Pd", "4i", 0.3354, 0, 0.7899], ["Au", "2a", 0, 0, 0], ["Au", "4i", 0.3341, 0, 0.4247], ["Zn", "4i", 0.0071, 0, 0.3318], ["Zn", "4i", 0.3335, 0, 0.1084]], "relaxed_in": "r²SCAN", "starting_structure": "a calculated one from the Alexandria database"}, "values": {"filled_shells": {"Pd 4d": {"electrons_per_atom": 9.6, "centre_eV": -3.11, "lower_mark_eV": -5.7, "upper_mark_eV": -1.9}, "Au 5d": {"electrons_per_atom": 9.8, "centre_eV": -5.07, "lower_mark_eV": -7.0, "upper_mark_eV": -3.1}, "Zn 3d": {"electrons_per_atom": 10.0, "centre_eV": -7.71, "lower_mark_eV": -8.1, "upper_mark_eV": -6.7}}, "states_at_the_fermi_level_per_eV_per_atom": 0.23, "mean_states_per_eV_per_atom_in_ranges_from_the_fermi_level": {"−1.5 to 0 eV": 0.29, "−0.3 to 0 eV": 0.23, "0 to 0.3 eV": 0.22, "0 to 1.5 eV": 0.26}, "shares_at_the_fermi_level_percent": {"Pd 4d": 14, "Au 5d": 8, "Zn 3d": 1, "the rest": 77}, "states_at_the_fermi_level_per_eV_per_atom_of_its_element": {"Pd 4d": 0.14, "Au 5d": 0.052, "Zn 3d": 0.006}}, "ground_state": {"method": "r²SCAN", "program": "our DFT code", "energy_above_hull_meV_per_atom": 7, "magnetic_order": "none"}, "notes_on_the_results": {"notes": ["Within 1.5 eV of the Fermi level the density of states, per eV and atom and averaged over about 0.1 eV, is highest (0.41) at −1.45 eV. Within 1.5 eV of the Fermi level it is lowest (0.22) at +0.15 eV.", "The rest of the states lies in shells that aren't named, such as most elements' outer s, or in no orbital, as between the atoms. At the Fermi level it is so large that the named shells are a poor description. Most metals' empty p shells aren't projected on, so their neighbours' counts and shares take in part of that weight."]}, "run_times": {"this_property": ["Our DFT code, r²SCAN single point with density of states (9 atoms, 500 k-points, 2,592-point k-mesh for the density of states): 41 s on 16 vCPUs (AMD EPYC)."]}}